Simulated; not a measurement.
{"formula": "AgCu2PSe4", "space_group": "I-42m", "property": "point defect", "of": {"defect": "As on Se's site"}, "method": {"name": "r²SCAN supercell at one k-point, searched from several starting structures in PBEsol, corrected for its size, and set against HSE06's band edges", "program": "VASP 6.6.1, with our DFT code for the band edges and the permittivity, and pydefect 0.10.1 for the correction", "known_error": "Twenty-four acceptors' levels were 0.26 eV from measured ones on average, and mostly too deep; formation energies were 0.5 eV off for Schottky and Frenkel pairs, nearly all in halides, and a like calculation of neutral oxygen vacancies was 0.8 eV off."}, "notes": ["The remaining notes are on the crystal's structure and ground state.", "r²SCAN puts Cu's and Ag's filled d levels too high, so such a compound's gap is typically 0.6 to 1.1 eV too narrow, and can close."], "caution": "Some of these results are doubtful; see the notes after them.", "values": {"host_band_gap_eV": 1.25, "stable_charges": [0, -1], "transition_levels": [{"charges": "0/-1", "above_valence_band_eV": 0.74, "below_conduction_band_eV": 0.52}], "formation_energy_with_fermi_level_at_valence_band_top_eV": {"+1": 1.78, "0": 1.02, "-1": 1.76}, "formation_energy_with_fermi_level_in_mid_gap_eV": 1.02, "growth_for_these_energies": {"favours_the_defect": "most", "chemical_potentials_from_elements_at_0_K_eV": {"As": -0.21, "Se": -0.12}, "in_equilibrium_with": ["solid Ag₂PSe₃ from the Materials Project", "solid Cu₃PSe₄ from the Materials Project", "solid Ag₇PSe₆ from the Materials Project", "solid Cu₃AsSe₄ from the Materials Project"]}, "unpaired_electrons": {"0": 1, "-1": 0}}, "structure": {"cell": {"a": 5.788, "c": 10.389}, "sites": [["Ag", "2a", 0, 0, 0], ["Cu", "4d", 0, 0.5, 0.25], ["P", "2b", 0, 0, 0.5], ["Se", "8i", 0.2214, 0.2214, 0.3693]], "relaxed_in": "r²SCAN", "starting_structure": "a calculated one from the Alexandria database"}, "ground_state": {"method": "r²SCAN", "program": "our DFT code", "energy_above_hull_meV_per_atom": 0, "magnetic_order": "none"}, "notes_on_the_results": {"notes": ["Charges from +1 to −1 were calculated, in a supercell of 48 atoms whose images lie 10.5 Å apart. There, at one mean-value k-point, away from Γ, VASP relaxed six defect structures with PBEsol, and then, with r²SCAN, the best at each charge that the defect held. A relaxation stops, often at its first step in the second functional, once it is predicted to gain under 4 meV more in the first or 8 meV in the second, and that gain is counted. One that runs out of steps may have up to 50 meV left. The size correction (after Kumagai and Oba) uses a static permittivity of 12.1 to 12.3 by axis, from our DFT code's perturbation theory with r²SCAN. That functional gives this crystal a direct gap of only 0.53 eV, so the permittivity is a rough one, from a coarse k-mesh that avoids the points of high symmetry.", "Aligned by the mean electrostatic potential, HSE06's valence-band top lies 0.52 eV below r²SCAN's, and its conduction-band bottom 0.21 eV above r²SCAN's, whose gap is 0.53 eV with the supercell's settings. Unless it is said below, a deep level stays put while those edges move, so its depth changes by that edge's shift.", "At a charge of −1, it has 1 P at 2.24 Å, 2 Cu at 2.32 Å and 1 Ag at 2.52 Å, where Se had 1 P at 2.26 Å, 2 Cu at 2.40 Å and 1 Ag at 2.65 Å. At a charge of 0, with one unpaired electron and 51% of the atoms' spin on one As, two Cu and one Ag, it has 1 P at 2.28 Å, 2 Cu at 2.32 Å and 1 Ag at 2.57 Å, where Se had 1 P at 2.26 Å, 2 Cu at 2.40 Å and 1 Ag at 2.65 Å.", "The following capture's numbers are only for information, and aren't settled, since its level may in truth be shallow. At a charge of −1 the defect can capture a hole from the valence-band top, which frees 0.74 eV. The atoms then move, by 1.8 amu^½ Å in mass-weighted distance, and give 0.08 eV to phonons, so the emission peaks at 0.66 eV. Of that relaxation, 0.02 eV is the correction for the cell's size, mostly for the ions' polarisation beyond it. The motion and its forces are only those within the cell. They relax too little within the cell for the phonons' energy to be told from noise, but by a classical estimate the band is 0.15 eV wide at half its height at 300 K. As it came, that energy is 31 meV, for a Huang–Rhys factor of 2.6, which is only for information. The two states' parabolas cross 1.4 eV up, which is the classical barrier to capture without light. Any error in HSE06's gap passes into these energies.", "These further numbers aren't settled. At a charge of 0 the search for a trapped hole found one that is bound by 0.43 eV, but only 16% of it lies on its leading atom. The distortion that traps the hole costs 0.08 eV, so that its light would peak at 0.74 eV.", "At a charge of +1, where it isn't stable, the last carriers may be the band's own, which only so small a cell holds near the defect. The depth of the level (0/−1) is nearly all the valence-band top's move to HSE06's and the size correction, so it may in truth be shallow. Only the nearest neighbours are listed, so longer bonds may be left out."]}, "run_times": {"this_property": ["Our DFT code, r²SCAN single point (8 atoms, 75 k-points): 7 s on 4 vCPUs (AMD EPYC).", "Our DFT code, HSE06 single point with band energies (8 atoms, 5×5×5 k-mesh, bands at 4 k-points): 80 s on 16 vCPUs (AMD EPYC).", "Our DFT code, r²SCAN single point with band energies (8 atoms, 5×5×5 k-mesh, bands at 4 k-points): 10 s on 4 vCPUs (AMD EPYC).", "Our DFT code, r²SCAN DFPT permittivity and Born charges with their ground state (8 atoms, 75 k-points): 11 min on 4 vCPUs (AMD EPYC).", "Our DFT code, r²SCAN DFPT Γ-point phonons with their ground state (8 atoms, 75 k-points): 11 min on 16 vCPUs (AMD EPYC).", "pydefect, finite-size charge corrections, 11 runs: 2 to 3 s each on 4 vCPUs (AMD EPYC), summing to 29 s.", "Its runs, timed or not, include those on the perfect crystal, and any on an element, but not those behind its hull of competing phases."]}}